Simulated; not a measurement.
{"formula": "CeThPt6", "space_group": "P4/mmm", "property": "relaxed structure and formation energy", "method": {"name": "r²SCAN", "program": "our DFT code", "known_error": "On alloys and other crystals with few anions or none in our tests, it missed measured formation enthalpies by 0.05 eV per atom and volumes by 1.5% on average. Its competing phases and elements may have used any of our builds. Put on one zero, their energies agreed within 0.13 meV per atom in nine of ten, but about one magnetic run in fifty ended in another state."}, "notes": ["A learned potential took the relaxation's first steps, and DFT finished it. No distortion of lower symmetry was looked for, except any that an order of spins or orbitals brings, so the crystal may be unstable against one.", "The values with spin–orbit coupling rest on a further run, with no atom moved and the spins started along c. All the others leave it out. In our tests on ThN and ThTe, the coupling raised the formation energy by 0.01 eV per atom in our DFT code, but by 0.06 and 0.03 in VASP.", "The hull is built from a list of measured and predicted phases of these elements, in the same method. Most of those were relaxed by a learned potential and then loosely by DFT, which in a few left the potential's cell as it was.", "In our tests the cohesive energies of 22 transition metals missed by 0.4 eV per atom on average, and a compound carries its elements' errors in proportion.", "In our tests the cohesive energies of Th to Cm missed by up to 1 eV per atom.", "The states at the Fermi level are averaged over about 0.1 eV.", "A label such as Pt1 counts that element's sites, in the structure's order.", "The formation energy is relative to fcc Ce, fcc Th and fcc Pt.", "Our list of phases has no other structure of this formula, so none was compared.", "r²SCAN leaves the 4f electron of trivalent Ce at the Fermi level, which can make an insulator a metal. A partly filled 4f shell has several states in r²SCAN, and a calculation can end in one that is up to 0.1 eV per atom above the lowest.", "Thorium has no stable isotope, so this crystal is radioactive.", "r²SCAN can give a metal moments that are too large, or that the real one lacks, and can choose the wrong order.", "The moment on Ce is the spin alone, without the orbital moment, which opposes the spin and is usually larger."], "values": {"formation_energy_eV_per_atom": -1.08, "energy_above_hull_meV_per_atom": 3, "cohesive_energy_eV_per_atom": 6.58, "band_gap_eV": 0.0, "states_at_fermi_level_per_eV_per_atom": 0.63, "unenhanced_sommerfeld_coefficient_mJ_per_K2_per_mol_of_atoms": 1.5, "density_g_per_cm3": 17.45, "volume_Å3_per_atom": 18.35, "magnetic_order": "antiferromagnetic", "kind_of_order_is_decided_in_this_method": true, "net_moment_μB_per_formula_unit": 0.0, "formation_energy_with_spin_orbit_eV_per_atom": -1.037, "band_gap_with_spin_orbit_eV": 0.0, "states_at_fermi_level_with_spin_orbit_per_eV_per_atom": 0.63, "dimensions_of_bonding": 3, "is_polar": false, "nearest_neighbours_Å": {"Ce–Pt": 2.95, "Pt–Pt": 2.95, "Th–Pt": 2.96}, "neighbours": {"Ce": "12 Pt (8 at 2.95 and 4 at 2.96 Å) [cuboctahedron]", "Th": "12 Pt (4 at 2.96 and 8 at 2.97 Å) [cuboctahedron]", "Pt1": "8 Pt at 2.95 Å and 4 Ce at 2.96 Å [cuboctahedron]", "Pt2": "4 Th at 2.96 Å and 8 Pt at 2.97 Å [cuboctahedron]", "Pt3": "2 Ce at 2.95 Å, 8 Pt (2 at 2.95, 4 at 2.96 and 2 at 2.97 Å) and 2 Th at 2.97 Å [cuboctahedron]"}, "lowest_mixture_of_other_formulas": [{"formula": "ThPt3", "space_group": "P6_3/mmc", "share_of_atoms": 0.5, "formation_energy_eV_per_atom": -1.154, "structure_is_by_analogy": true}, {"formula": "CePt3", "space_group": "Pm-3m", "share_of_atoms": 0.5, "formation_energy_eV_per_atom": -1.011, "structure_is_from": "the Materials Project"}], "energy_above_that_mixture_meV_per_atom": 3}, "structure": {"cell": {"a": 4.188, "c": 8.367}, "sites": [["Ce", "1a", 0, 0, 0], ["Th", "1b", 0, 0, 0.5], ["Pt", "1c", 0.5, 0.5, 0], ["Pt", "1d", 0.5, 0.5, 0.5], ["Pt", "4i", 0, 0.5, 0.2482]], "relaxed_in": "r²SCAN", "before_relaxation": {"source": "a calculated one from the Alexandria database", "space_group": "P4/mmm", "cell": {"a": 4.208, "c": 8.403}, "sites": [["Ce", "1a", 0, 0, 0], ["Th", "1b", 0, 0, 0.5], ["Pt", "1c", 0.5, 0.5, 0], ["Pt", "1d", 0.5, 0.5, 0.5], ["Pt", "4i", 0, 0.5, 0.2471]]}}, "run_times": {"relaxation_and_ground_state": ["The learned potential PET-MAD, first guess at the structure, which DFT may not use (8 atoms): 13 s on 4 vCPUs (AMD EPYC).", "Our DFT code, r²SCAN single point, 8 runs (spin-polarised): from 10 s (8 atoms, 64 k-points) to 46 s (8 atoms, 576 k-points) on 4 vCPUs (AMD EPYC), summing to 3.1 min.", "Our DFT code, r²SCAN single point (16 atoms, 144 k-points, spin-polarised, light settings): 22 s on 16 vCPUs (AMD EPYC).", "Our DFT code, r²SCAN relaxation, 2 runs (8 atoms, 294 k-points, spin-polarised, 5 steps): 29 to 31 s each on 16 vCPUs (AMD EPYC).", "Our DFT code, r²SCAN single point, 2 runs (light settings): 6 s (8 atoms, 216 k-points) and 15 s (16 atoms, 144 k-points, spin-polarised) on 4 vCPUs (AMD EPYC).", "Our DFT code, r²SCAN single point, 2 runs (16 atoms, spin-polarised): 11 s (108 k-points, light settings) and 14 s (288 k-points) on 16 vCPUs (AMD EPYC).", "Our DFT code, r²SCAN relaxation, 2 runs (16 atoms, spin-polarised): 18 s (243 k-points, 3 steps) and 20 s (288 k-points, 4 steps) on 16 vCPUs (AMD EPYC).", "Our DFT code, r²SCAN single point with band energies (16 atoms, 288 k-points, bands at 102 k-points, spin-polarised): 36 s on 16 vCPUs (AMD EPYC).", "Our DFT code, r²SCAN single point with density of states (16 atoms, 98 k-points, 784-point k-mesh for the density of states, spin-polarised): 16 s on 16 vCPUs (AMD EPYC).", "Our DFT code, r²SCAN+SOC single point with density of states (16 atoms, 98 k-points, 784-point k-mesh for the density of states): 6.5 min on 16 vCPUs (AMD EPYC).", "Together these used 2.9 vCPU-hours."]}}